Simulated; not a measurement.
{"title": "The residual resistivity of TiSi (FeB type) with a long-range order of 0.75", "composition, at.%": {"Ti": 50.0, "Si": 50.0}, "the perfect crystal": "TiSi (FeB type), Pnma (62)", "series": ["The residual resistivity of TiSi (FeB type) as it loses its order", "The residual resistivity of silicides with a long-range order of about 0.75"], "method": "The Kubo–Greenwood formula, summed by our own script on the levels and velocities of plane-wave PAW DFT in VASP 6.6.1, in PBEsol, r²SCAN and LDA, all on structures that PBEsol relaxed at 400 eV on 2×2×2 k-points. Each method has one self-consistent run on each cell, on 8 other inequivalent k-points, at 400 eV, with a Gaussian smearing of 0.1 eV and the PBE PAW datasets Si and Ti_pv. The moments are collinear and began parallel, but were free to turn over, and no other magnetic order was tried. Each spin's resistivity is fitted alone, and the two are combined in parallel, as if no spin flipped. PBEsol comes first, since r²SCAN tends to overestimate metals' moments. Since weak moments are easily lost, each run's charge first settled without spin, and moments of 1.2 μB on each Ti then had 20 steps of plain mixing, before Pulay's. The atoms' relaxation had no spin. The perfect crystal was run without spin. A periodic cell conducts perfectly by itself, so each one's conductivity, as a mean over directions, was summed with an added scattering rate η of 0.1 to 0.5 eV (a Lorentzian's half width), and fitted to 1/(ρ + aη) + cη. The result is the cells' mean ρ, and the extrapolation is our own. The atoms are at rest, so it leaves out phonons, as well as grain boundaries, surfaces, spin–orbit coupling and localisation beyond the cell.", "structures found by": "Three supercells of different shapes each had 96 Ti and 96 Si sites. In each, 12 random atoms of each element swapped places. The long-range order is 1 less the shares of each element's sites that hold the other, so that 0 is random. Each cell was shaken and relaxed on the learned potential PET-MAD, and PBEsol then relaxed its atoms and its cell. The disorder is frozen in, and wasn't annealed. We didn't calculate whether the crystal would hold so much, or would hold it in this form, so a real film may instead have other defects, clusters or a second phase.", "our tests": "We compared about 680 of our results with about 3 defects for each 100 sites, in PBEsol, with the dilute limit by another method and program, which they needn't match exactly. In hosts with ample carriers, about 530 defects with no spin gave a median of 0.99 times that limit, with four fifths between 0.78 and 1.22 times, and all between 0.3 and 2.5. Another 70 weak scatterers, whose limit is under 5 µΩ·cm, gave 0.8 to 2.3 times, and 34 that were run with spin 0.2 to 1.9. In semimetals and other hosts with few carriers, 46 gave 0.1 to 3.3 times. That leaves out the cases that we call unresolved and ten whose guests lay in another place, and no larger amount was compared. The functionals share these errors, so their spread is no bound on them.", "lab check": "This method narrowly passed its lab check on crystals. r²SCAN (or PBEsol, for three with moments) was off by a factor of 1.32 on average, where our limit for passing is 1.35, against the measured residual resistivities of 21 crystals with 2 to 26% of vacancies or solutes. It gave 0.6 to 1.3 times the measured value, but 3.5 times for one nitride whose perfect crystal is unstable. It put in the right order all ten pairs that differ only in amount, and whose measured values differ by over 20%. None had interstitials or exchanged atoms, and none was of NiAl, TiN, Ru, Mo, Rh or Ir.", "doubts": ["Its moments began parallel, and its electrons' spins never flip. Unaligned moments or spin–orbit coupling could raise the value. r²SCAN tends to overestimate metals' moments.", "Some of these results are doubtful; see the notes after them."], "results": {"PBEsol": {"the residual resistivity, in µΩ·cm": 185, "the same from each cell alone, µΩ·cm": [187, 185, 185], "the same from η of 0.2 to 0.6 eV, µΩ·cm": 185, "the same for each spin alone, along the starting moments and against them, as a mean over the cells with spin, µΩ·cm": [370, 370], "the same for the perfect crystal, which should give zero, µΩ·cm": 35.9, "states at the Fermi level, per eV and atom": 0.62, "the perfect crystal's states there": 0.27, "energy over the perfect crystal, eV per atom": 0.285, "mean and largest size of an atom's moment, μB": [0.0, 0.02], "each cell's net moment and the sum of its atoms' moments' sizes, μB": [[0.1, 0.1], [0.0, 0.0], [0.0, 0.0]]}, "r²SCAN": {"the residual resistivity, in µΩ·cm": 192, "the same from each cell alone, µΩ·cm": [194, 188, 194], "the same from η of 0.2 to 0.6 eV, µΩ·cm": 192, "the same for each spin alone, along the starting moments and against them, as a mean over the cells with spin, µΩ·cm": [380, 390], "the same for the perfect crystal, which should give zero, µΩ·cm": 35.7, "states at the Fermi level, per eV and atom": 0.54, "the perfect crystal's states there": 0.24, "energy over the perfect crystal, eV per atom": 0.303, "mean and largest size of an atom's moment, μB": [0.03, 0.78], "each cell's net moment and the sum of its atoms' moments' sizes, μB": [[4.0, 5.8], [3.1, 4.3], [3.8, 6.2]]}, "LDA": {"the residual resistivity, in µΩ·cm": 185, "the same from each cell alone, µΩ·cm": [187, 184, 185], "the same from η of 0.2 to 0.6 eV, µΩ·cm": 185, "the same for each spin alone, along the starting moments and against them, as a mean over the cells with spin, µΩ·cm": [370, 370], "the same for the perfect crystal, which should give zero, µΩ·cm": 36.3, "states at the Fermi level, per eV and atom": 0.63, "the perfect crystal's states there": 0.28, "energy over the perfect crystal, eV per atom": 0.289, "mean and largest size of an atom's moment, μB": [0.0, 0.0], "each cell's net moment and the sum of its atoms' moments' sizes, μB": [[0.0, 0.0], [0.0, 0.0], [0.0, 0.0]]}}, "the methods' range, as % of their mean": 4, "each element's rough share of the states at the Fermi level within the atoms' spheres, in PBEsol, %": {"Ti": 93, "Si": 7}, "the relaxed cells, in PBEsol": {"density, g/cm³": 4.22, "the perfect crystal's density, g/cm³": 4.34, "swelling over the perfect crystal with as many sites, % by volume (unsure by 0.5 points or more)": 3.0, "the largest principal strain of any cell against the perfect crystal, at equal volumes, % (unsure by up to 2 points)": 3.8, "rms move of the atoms from their sites, Å": 0.46, "shortest and typical distance from an atom of the first element to the nearest of the second, Å": {"Si–Si": [2.3, 2.39], "Si–Ti": [2.37, 2.52], "Ti–Ti": [2.46, 2.91]}}, "the first cell": {"vectors, Å": [[-12.769, 0.023, -0.037], [0.025, -15.151, 0.103], [0.042, -0.104, 14.856]], "atoms, Å": [["Si", -2.96, -10.53, 2.17], ["Si", -2.78, -10.43, 4.59], ["Si", -3.39, -8.5, 0.88], ["Si", -12.56, -7.31, 2.08], ["Si", -6.2, -10.41, 3.44], ["Si", -2.87, -10.53, 9.36], ["Si", -12.68, -7.46, 7.01], ["Si", -5.97, -10.55, 8.23], ["Si", -3.41, -8.61, 10.69], ["Si", -0.2, -8.66, 11.76], ["Si", -5.98, -10.58, 13.19], ["Si", -2.88, -6.58, 4.47], ["Si", -3.32, -4.71, 0.87], ["Si", -6.09, -6.69, 3.37], ["Si", -2.93, -6.74, 9.24], ["Si", -3.61, -4.58, 5.78], ["Si", -6.1, -6.78, 8.24], ["Si", -3.03, -6.68, 14.17], ["Si", -3.35, -4.88, 10.7], ["Si", -0.2, -4.86, 11.47], ["Si", -3.09, -2.73, 4.34], ["Si", -3.65, -0.97, 0.75], ["Si", -0.31, -1.01, 1.69], ["Si", -6.2, -2.78, 3.3], ["Si", -1.52, -0.93, 8.85], ["Si", -2.92, -2.97, 9.26], ["Si", -3.51, -0.91, 5.76], ["Si", -0.32, -0.96, 6.63], ["Si", -6.41, -2.99, 8.07], ["Si", -2.31, -2.92, 12.09], ["Si", -2.92, -2.94, 14.37], ["Si", -3.5, -1.09, 10.66], ["Si", -0.3, -1.33, 11.2], ["Si", -6.03, -3.01, 13.19], ["Si", -2.88, -14.25, 4.32], ["Si", -3.2, -12.4, 0.77], ["Si", -6.1, -14.17, 3.27], ["Si", -2.99, -14.25, 9.32], ["Si", -3.45, -12.47, 5.75], ["Si", -0.03, -12.34, 6.68], ["Si", -6.18, -14.26, 8.27], ["Si", -3.07, -14.48, 14.15], ["Si", -3.46, -12.41, 10.76], ["Si", -0.3, -12.39, 11.77], ["Si", -9.29, -10.69, 1.35], ["Si", -8.77, -10.45, 3.72], ["Si", -9.73, -8.3, 0.68], ["Si", -6.64, -8.6, 1.86], ["Si", -11.93, -10.69, 3.37], ["Si", -9.21, -10.57, 9.2], ["Si", -10.02, -9.39, 5.56], ["Si", -6.36, -8.7, 6.74], ["Si", -12.5, -10.53, 8.2], ["Si", -9.91, -10.64, 13.77], ["Si", -9.71, -8.71, 10.64], ["Si", -6.51, -8.67, 11.82], ["Si", -6.71, -4.72, 4.82], ["Si", -8.81, -6.12, 4.02], ["Si", -9.68, -4.51, 1.0], ["Si", -6.7, -4.68, 1.94], ["Si", -8.57, -7.99, 7.01], ["Si", -10.4, -3.55, 7.69], ["Si", -7.06, -4.89, 9.64], ["Si", -9.13, -6.83, 9.09], ["Si", -9.98, -4.57, 5.59], ["Si", -8.88, -6.72, 14.01], ["Si", -9.7, -4.96, 10.51], ["Si", -6.47, -4.96, 11.97], ["Si", -12.45, -6.58, 12.95], ["Si", -8.45, -1.97, 1.94], ["Si", -9.42, -2.83, 4.01], ["Si", -9.97, -0.94, 0.53], ["Si", -6.39, -0.85, 1.61], ["Si", -12.49, -2.83, 3.06], ["Si", -6.86, -1.1, 9.69], ["Si", -8.77, -2.41, 9.05], ["Si", -9.83, -0.81, 5.48], ["Si", -6.76, -0.85, 6.65], ["Si", -12.61, -2.9, 8.1], ["Si", -9.28, -3.05, 14.03], ["Si", -10.15, -0.79, 10.51], ["Si", -6.52, -1.07, 11.96], ["Si", -12.41, -2.99, 12.89], ["Si", -10.65, -12.7, 2.44], ["Si", -9.41, -14.03, 4.22], ["Si", -11.45, -11.99, 0.13], ["Si", -6.82, -12.23, 1.91], ["Si", -12.6, -14.14, 3.07], ["Si", -8.96, -14.41, 9.14], ["Si", -6.51, -12.38, 6.81], ["Si", -12.5, -14.28, 8.15], ["Si", -11.66, -13.55, 10.27], ["Si", -9.04, -14.36, 14.14], ["Si", -9.61, -12.44, 10.58], ["Si", -6.54, -12.45, 11.81], ["Si", -12.47, -14.71, 12.84], ["Ti", -4.29, -8.59, 3.36], ["Ti", -1.14, -9.17, 3.05], ["Ti", -5.17, -10.49, 0.82], ["Ti", -2.08, -10.89, 7.05], ["Ti", -4.25, -8.67, 8.17], ["Ti", -1.08, -8.58, 9.15], ["Ti", -5.06, -10.54, 5.73], ["Ti", -2.38, -8.48, 6.08], ["Ti", -2.05, -10.5, 11.85], ["Ti", -4.12, -8.83, 13.16], ["Ti", -0.94, -8.12, 14.52], ["Ti", -5.19, -10.53, 10.65], ["Ti", -2.19, -10.5, 14.53], ["Ti", -2.26, -6.61, 2.05], ["Ti", -4.37, -4.72, 3.27], ["Ti", -1.31, -4.43, 4.29], ["Ti", -5.09, -6.53, 1.06], ["Ti", -0.43, -4.88, 1.69], ["Ti", -2.06, -6.1, 6.94], ["Ti", -4.46, -4.76, 8.22], ["Ti", -1.15, -4.9, 9.18], ["Ti", -5.11, -6.68, 5.79], ["Ti", -12.45, -4.88, 6.28], ["Ti", -2.01, -6.76, 11.78], ["Ti", -4.18, -4.7, 13.08], ["Ti", -1.15, -4.76, 14.0], ["Ti", -5.22, -6.75, 10.64], ["Ti", -6.14, -6.89, 13.58], ["Ti", -2.17, -2.7, 1.96], ["Ti", -4.39, -0.92, 3.18], ["Ti", -1.17, -0.98, 4.24], ["Ti", -5.21, -3.01, 0.78], ["Ti", -2.07, -2.8, 6.85], ["Ti", -4.47, -1.07, 8.17], ["Ti", -5.35, -2.72, 5.73], ["Ti", -4.27, -1.26, 13.03], ["Ti", -1.17, -1.18, 14.13], ["Ti", -5.25, -3.03, 10.61], ["Ti", -2.12, -14.42, 1.88], ["Ti", -4.34, -12.37, 3.25], ["Ti", -1.07, -12.39, 4.42], ["Ti", -5.1, -13.96, 0.94], ["Ti", -0.69, -11.93, 1.67], ["Ti", -2.02, -14.23, 6.92], ["Ti", -4.27, -12.42, 8.2], ["Ti", -1.11, -12.42, 9.32], ["Ti", -5.24, -14.27, 5.69], ["Ti", -2.09, -14.36, 11.77], ["Ti", -4.14, -12.31, 13.19], ["Ti", -1.06, -13.0, 14.09], ["Ti", -5.24, -14.34, 10.7], ["Ti", -6.21, -14.25, 13.56], ["Ti", -10.46, -8.37, 3.19], ["Ti", -7.58, -8.33, 4.55], ["Ti", -11.81, -9.57, 0.92], ["Ti", -8.24, -10.63, 6.82], ["Ti", -10.7, -8.8, 8.15], ["Ti", -7.41, -8.77, 9.32], ["Ti", -12.61, -9.71, 5.7], ["Ti", -8.32, -10.55, 11.76], ["Ti", -10.61, -8.34, 13.02], ["Ti", -7.65, -9.12, 14.3], ["Ti", -11.55, -10.54, 10.61], ["Ti", -12.47, -10.51, 13.37], ["Ti", -8.23, -6.6, 1.65], ["Ti", -11.02, -5.06, 3.24], ["Ti", -11.31, -6.35, 0.3], ["Ti", -0.31, -6.97, 4.55], ["Ti", -10.52, -7.0, 5.74], ["Ti", -7.93, -5.38, 6.96], ["Ti", -11.33, -5.74, 8.39], ["Ti", -8.25, -6.78, 11.61], ["Ti", -10.56, -4.89, 12.92], ["Ti", -7.42, -4.7, 14.36], ["Ti", -11.47, -6.86, 10.58], ["Ti", -10.76, -0.84, 2.97], ["Ti", -7.57, -0.82, 4.17], ["Ti", -11.72, -2.9, 0.52], ["Ti", -8.45, -2.65, 6.43], ["Ti", -10.69, -0.91, 7.93], ["Ti", -11.61, -2.53, 5.47], ["Ti", -8.29, -3.02, 11.54], ["Ti", -10.58, -1.21, 12.93], ["Ti", -7.52, -1.33, 14.29], ["Ti", -11.33, -3.09, 10.32], ["Ti", -8.38, -14.28, 1.8], ["Ti", -7.41, -12.46, 4.49], ["Ti", -11.72, -14.38, 0.55], ["Ti", -8.47, -14.05, 6.7], ["Ti", -10.59, -12.42, 8.08], ["Ti", -7.39, -12.34, 9.33], ["Ti", -11.7, -14.34, 5.57], ["Ti", -10.44, -11.88, 5.18], ["Ti", -8.25, -14.41, 11.71], ["Ti", -10.68, -12.96, 12.75], ["Ti", -7.72, -12.1, 14.33]]}, "notes_on_the_results": {"doubts": ["The perfect crystal should give zero, but gives 36 µΩ·cm in PBEsol, 36 µΩ·cm in r²SCAN and 36 µΩ·cm in LDA, as the fit can take low transitions between a crystal's own bands for scattering. But these cells' spectrum in PBEsol is flat on average up to 0.3 eV, and each method's value is within 10% of what its lowest 0.05 eV gives with no fit, so the fit probably doesn't err so here.", "The perfect crystal has few or slow carriers, which so few k-points sample poorly, so with few or weak defects the value may be off severalfold.", "In the relaxation up to 18% of a cell's atoms on sites moved by over 0.6 Å, so the lattice has partly rebuilt itself, and the name says only how it began.", "A cell changed its shape by 4%, which a film's surroundings might not allow."]}, "run_times": ["relaxations with the learned potential PET-MAD, and not DFT, 4 runs (192 atoms): 41 to 248 s each on 4 vCPUs (AMD EPYC).", "PBEsol relaxation, in VASP, 4 runs (192 atoms): 1,471 to 7,362 s each on 32 vCPUs (AMD EPYC, Intel Xeon).", "r²SCAN single point with optical matrix elements, in VASP, 6 runs (192 atoms): 2,264 to 17,758 s each on 32 vCPUs (AMD EPYC, Intel Xeon).", "PBEsol single point with optical matrix elements, in VASP, 6 runs (192 atoms): 1,622 to 14,423 s each on 32 vCPUs (AMD EPYC, Intel Xeon).", "LDA single point with optical matrix elements, in VASP, 6 runs (192 atoms): 1,778 to 11,436 s each on 32 vCPUs (AMD EPYC)."]}